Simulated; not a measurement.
{"formula": "CaZn5", "space_group": "P6/mmm", "property": "surface energy and work function", "of": {"face": "(1 0 -1 0)", "terminations": ["half a plane of Zn, with 2 Zn at 0.77 Å beneath it as cut", "half a plane of Zn, with CaZn at 1.54 Å beneath it as cut"]}, "method": {"name": "r²SCAN on a slab", "program": "dft", "known_error": "In our r²SCAN tests, work functions were 0.2 eV too low on average and up to 0.7 (37 faces of 16 crystals), and five elements' mean surface energies within 21% of measurement; compounds' are untested."}, "notes": ["The surface stress is rough: in our test on one face of a metal, it went from 0.8 to 1.9 N/m with the mesh and the thickness.", "The cut leaves half of one plane on each side, and a face that ends in a whole plane can have very different values.", "The cut breaks 29.3 Ca–Zn (3.07 to 3.38 Å) and 29.3 Zn–Zn (2.59 to 3.07 Å) bonds per nm², for the two new faces together.", "The slab's two sides differ, so its energy and stress are their means, and any pair of numbers is in the order of the terminations.", "The slab is bare and stoichiometric. A learned potential (PET-OMat) chose its cut and starting positions, from which r²SCAN relaxed it, with its middle held. A reconstruction may have been missed, and no other thickness was tried."], "values": {"mean_surface_energy_J_per_m2": 1.12, "work_function_eV": [4.22, 3.76], "mean_tensile_surface_stress_averaged_over_directions_N_per_m": 0.5, "outer_atoms_move_out_from_slab_middle_A": [{"Zn": -0.26}, {"Zn": -0.32}]}, "structure": {"cell": {"a": 5.317, "c": 4.169}, "sites": [["Ca", "1a", 0, 0, 0], ["Zn", "2c", "1/3", "2/3", 0], ["Zn", "3g", 0.5, 0, 0.5]], "relaxed_in": "r²SCAN", "starting_structure": "a calculated one from the Materials Project", "slab": {"atoms": 36, "thickness_A": 13.8, "surface_cell": {"a": 6.76, "b": 6.76, "gamma": 76.2}}}, "ground_state": {"method": "r²SCAN", "program": "dft", "energy_above_hull_meV_per_atom": 0, "magnetic_order": "none"}, "notes_on_the_results": {"notes": ["Another cut of this face gives 1.04 J/m², as the mean of its two sides.", "Another cut of this face gives 1.17 J/m²."]}, "run_times": {"this_property": ["The learned potential PET-OMat, first guess at the structure, which DFT may not use (6 atoms): 11 s on 4 vCPUs (AMD EPYC).", "The learned potential PET-OMat, screening and relaxations of candidate slabs, 4 runs (at most 112 atoms): from 30 s (1 face) to 2.6 min (12 faces) on 16 vCPUs, summing to 5.0 min.", "r²SCAN relaxation in a fixed cell, 7 runs (cell with vacuum): from 18 s (24 atoms, 49 k-points, 4 steps) to 2.5 min (60 atoms, 24 k-points, 4 steps) on 16 vCPUs (AMD EPYC), summing to 7.1 min.", "r²SCAN single point, 9 runs: from 15 s (24 atoms, 121 k-points, cell with vacuum) to 3.3 min (60 atoms, 48 k-points, cell with vacuum) on 16 vCPUs (AMD EPYC), summing to 10 min.", "r²SCAN single point, 3 runs (6 atoms): from 16 s (1,936 k-points) to 53 s (2,541 k-points) on 4 vCPUs (AMD EPYC), summing to 1.8 min.", "Together these used 6.1 vCPU-hours.", "These runs were for 7 cuts of its faces together."]}}